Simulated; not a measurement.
{"series": "Capture at the levels of Mg_Al–Mg_Al in wurtzite AlN", "what_changes": "the charge", "about": "These values are gathered from the members' own records, and the series may have further members that aren't given here. A pair of members is compared in the methods that have both. The methods disagree on it if two put it in opposite orders, each by more than any stated margin, and it's otherwise too close to tell if one is within that margin. Signs are counted likewise. A percentage is null where the mean size is within the margin. Agreement between methods doesn't show that they're right.", "quantities": [{"quantity": "the level above the valence band, in eV", "methods_and_checks": ["DFT, in supercells of 120 to 224 sites, with the screened hybrid HSE06, r²SCAN with 1/ε∞ of exact exchange (DD-r²SCAN), the middle-range hybrid HISS and plain r²SCAN. Each has its own band edges and its own curves, along the line between the two charges' minima. A small v is a vacancy. HSE06's levels passed their lab check, missing 55 measured ones, mostly in Si, Ge and GaN, by 0.13 eV on average (10% of the gap), while HISS's and r²SCAN's failed it. HSE06's differences within a host missed by 0.14 eV, nearly their own mean size, its only three in oxides were about 0.4 eV too shallow, and no gate oxide or silicon nitride was checked."], "members": [{"member": "(+1/0)", "note": "It's outside the gap in r²SCAN.", "HSE06": 0.05, "DD-r²SCAN": 0.5, "HISS": 0.39, "r²SCAN": -0.21}, {"member": "(0/-1)", "note": "Its own record has further notes.", "HSE06": 0.51, "HISS": 0.9, "r²SCAN": 0.2}, {"member": "(-1/-2)", "note": "Its own record has further notes.", "HSE06": 1.57, "DD-r²SCAN": 2.1, "HISS": 2.03, "r²SCAN": 1.13}]}, {"quantity": "the mean of the two charges' relaxation energies, in eV", "methods_and_checks": ["DFT, in supercells of 120 to 224 sites, with the screened hybrid HSE06, r²SCAN with 1/ε∞ of exact exchange (DD-r²SCAN), the middle-range hybrid HISS and plain r²SCAN. Each has its own band edges and its own curves, along the line between the two charges' minima. A small v is a vacancy. These missed their lab check: 20 in HSE06, mostly in GaN, were too large by 0.17 eV on average (53% of their mean), as an offset and not a factor, though changes within a host were good to 28%."], "members": [{"member": "(+1/0)", "note": "HSE06's rests on an extended curve.", "HSE06": 0.57, "DD-r²SCAN": 0.71, "HISS": 0.84, "r²SCAN": 0.25}, {"member": "(0/-1)", "note": "Its own record has further notes.", "HSE06": 0.56, "DD-r²SCAN": 0.75, "HISS": 0.91, "r²SCAN": 0.26}, {"member": "(-1/-2)", "note": "Its own record has further notes.", "HSE06": 0.71, "DD-r²SCAN": 0.81, "HISS": 0.88, "r²SCAN": 0.55}], "agreement": {"margin": 0.03, "all methods": {"on_each_member's_sign": {"agree": 3, "disagree": 0}, "on_each_pair's_order": {"disagree": 0}}, "DD-r²SCAN against HSE06": {"on_each_member's_sign": {"agree": 3, "disagree": 0}, "on_each_pair's_order": {"disagree": 0}, "mean_difference": 0.143, "mean_absolute_difference_as_percent_of_the_mean_size": 23.4, "mean_absolute_difference_in_changes_between_members_as_percent_of_their_mean_size": 60.0}, "HISS against HSE06": {"on_each_member's_sign": {"agree": 3, "disagree": 0}, "on_each_pair's_order": {"disagree": 0}, "mean_difference": 0.263, "mean_absolute_difference_as_percent_of_the_mean_size": 42.9, "mean_absolute_difference_in_changes_between_members_as_percent_of_their_mean_size": 120.0}, "r²SCAN against HSE06": {"on_each_member's_sign": {"agree": 3, "disagree": 0}, "on_each_pair's_order": {"disagree": 0}, "mean_difference": -0.26, "mean_absolute_difference_as_percent_of_the_mean_size": 42.4, "mean_absolute_difference_in_changes_between_members_as_percent_of_their_mean_size": 106.7}}}, {"quantity": "the classical barrier to capturing a hole, in eV, where the level is in the gap and the curves give one under 2.5", "methods_and_checks": ["DFT, in supercells of 120 to 224 sites, with the screened hybrid HSE06, r²SCAN with 1/ε∞ of exact exchange (DD-r²SCAN), the middle-range hybrid HISS and plain r²SCAN. Each has its own band edges and its own curves, along the line between the two charges' minima. A small v is a vacancy. These missed their lab check: half of 16 in HSE06 were 0.12 to 2.3 eV where the measured activation energy is under 0.09, so a high one doesn't show that the real capture is slow."], "members": [{"member": "(+1/0)", "note": "DD-r²SCAN's rests on an extended curve.", "DD-r²SCAN": 0.01, "HISS": 0.06}, {"member": "(0/-1)", "note": "Its own record has further notes. HSE06's, DD-r²SCAN's and HISS's rest on an extended curve.", "HSE06": 0.0, "DD-r²SCAN": 0.04, "HISS": 0.0, "r²SCAN": 0.0}, {"member": "(-1/-2)", "note": "Its own record has further notes. HSE06's is 0.4 to 0.6, by where the extension begins. r²SCAN's rests on an extended curve. In HSE06 the range of the hole's barrier includes an extension from a point at which two orbitals seem to mix, which tends to be too high."}]}]}